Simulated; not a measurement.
{"formula": "Y2O2(O2)", "space_group": "C2/m", "property": "electronic permittivity and Born charges", "method": {"name": "HSE06 perturbation theory, with the ions held, on the structure from r²SCAN", "program": "dft", "known_error": "In our tests of HSE06 on 19 crystals without moments, the electronic permittivity was typically 2% from the measured one, and at worst 35% too low."}, "notes": ["The indices and the reflectance, at normal incidence, hold well below the gap and above the vibrations, and the polarisability is by Clausius and Mossotti's relation. A single permittivity is a mean over directions, and the single index and the reflectance follow from the mean electronic permittivity. The principal indices are listed lowest first, and the birefringence is their spread.", "Tensors have x along a and y in the plane of a and b, and a Born tensor is that of the atom at its site's listed position, with a row for each direction of the field. An element's sites are numbered in the structure's order.", "The structure's stability wasn't tested in HSE06.", "The remaining notes are on the crystal's structure and ground state.", "The gap in r²SCAN is typically 20 to 30% too narrow, by our tests."], "structure": {"cell": {"a": 6.699, "b": 3.751, "c": 6.188, "beta": 96.78}, "sites": [["Y", "4i", 0.1875, 0, 0.2294], ["O", "4i", 0.1476, 0, 0.8546], ["O", "4i", 0.4104, 0, 0.5589]], "relaxed_in": "r²SCAN", "starting_structure": "a calculated one from the Open Quantum Materials Database"}, "values": {"electronic_permittivity": 3.65, "refractive_index": 1.91, "principal_refractive_indices": [1.865, 1.872, 1.991], "birefringence": 0.126, "reflectance_below_the_gap": 0.098, "electronic_polarisability_Å3_per_formula_unit": 8.64, "electronic_permittivity_tensor": [[3.86, 0, -0.19], [0, 3.48, 0], [-0.19, 0, 3.61]], "born_charges_e": [{"site": "Y", "mean": 3.68, "tensor": [[3.71, 0, 0.03], [0, 3.68, 0], [0.1, 0, 3.65]]}, {"site": "O1", "mean": -2.37, "tensor": [[-2.55, 0, 0.12], [0, -2.36, 0], [0.07, 0, -2.2]]}, {"site": "O2", "mean": -1.31, "tensor": [[-1.17, 0, -0.15], [0, -1.32, 0], [-0.17, 0, -1.45]]}]}, "ground_state": {"method": "r²SCAN", "program": "dft", "energy_above_hull_meV_per_atom": 1, "magnetic_order": "none"}, "run_times": {"this_property": ["HSE06 single point (6 atoms, 36 k-points): 9 s on 16 vCPUs (AMD EPYC).", "HSE06 DFPT permittivity and Born charges with their ground state (6 atoms, 36 k-points, 96-point k-mesh for the field's response in a reduced basis, 48-point k-mesh for the exact exchange in that response): 25 min on 16 vCPUs (Intel Xeon).", "Together these used 6.6 vCPU-hours."]}}